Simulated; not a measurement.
{"property": "binding of a point defect to a dislocation", "host": "BAs", "host_structure": "zinc-blende", "dislocation": "90° Shockley partial", "burgers_vector": "1/6⟨112⟩, 1.95 Å long", "line": "⟨110⟩", "glide_plane": "{111}", "core": "As core", "form": "glide set, with the double-period reconstruction", "defect": "Sn in place of B", "series": ["Substitutes for B, and its vacancy, at the 90° Shockley partial (As core; double period) in BAs, by defect", "Sn in place of B at the dislocations of BAs, by dislocation"], "definition": "The defect's energy in the perfect crystal less that at its best place found at the core, each over the same cell without it, so that a positive value means attraction. The defect is defined by the atoms added and removed, and may take any shape. The main value has the Fermi level 15% of the way up each method's own gap, which is about as near to the middle as the clean cores stay neutral in both r²SCAN and HSE06, and on each side the charge that HSE06 makes stable there, among those found. The cores' own bands keep their filling.", "cell": "A periodic cell of 576 atoms, 13.5 Å long along the line, has two straight dislocations of opposite sign, joined by a ribbon of intrinsic stacking fault. Each lies 17 Å from the nearest other, and the cell was strained to cancel its mean stress, except along the line. The two cores are chemically unlike, and can carry opposite charges, which shifts each one's electrostatic potential. One dislocation takes the defect.", "method": "Plane-wave PAW DFT in our DFT code, at 0 K, with no vibrations or spin–orbit coupling. Every run has a cutoff of 330 eV (the middle of its fade, and below the program's default for many elements), with our DFT code's larger frozen core for As, and Gaussian smearing of 0.01 eV. r²SCAN relaxed the structures, at its own lattice. The values in HSE06 and a dielectric-dependent r²SCAN hybrid (10.7% exact exchange, which is 1/ε∞ in r²SCAN) are single points on those. Each supercell's energy follows our DFT code's search for lower electronic states, magnetic ones included. The reference is a perfect supercell of 576 atoms with the same length along the line. Forces are under 0.02 eV/Å, at the k-point (¼, ¼, ¼). Charged cells have Kumagai and Oba's correction, with r²SCAN's static permittivity (a mean of 9.4), and the two cells are aligned by the potential at the atoms farthest from the cores. A charge counts only where our own test finds its carriers bound to the defect, and not spread through the cell or along a core. A carrier that only a hybrid's own relaxation would trap is missed.", "search": "At the core the learned potential PET-MAD made 65 relaxations, from unlike sites and from random leaps. At each charge of the main search another learned potential relaxed 45 starts. DFT relaxed 37 structures: the lowest of those and some sites picked for their strain or bonding, and at other charges its own lowest and some with a bond opened, and some in or beside the form in which the clean core traps a pair of carriers. The perfect crystal was searched likewise, with 3 in DFT.", "known_errors": "This kind of calculation missed its small check against measurements. In Si, r²SCAN binds neutral O 44% and neutral B 90% more strongly than measured, and neutral Au 53% more weakly, though measurements average over sites. A weaker check of sites, mostly against images of nitride alloys, passed with 9 of 10: in eight cases in GaN, AlN and diamond (four from one experiment) r²SCAN puts the solute on the observed side of the core, as its size alone would, and in GaN it picks the dislocation that gathers more Al, but not the one that gathers more Mg. Binding energies in other hosts, and the charge levels, are unchecked. In 15 repeats, a cell with 1.8 times the atoms changed r²SCAN's binding by 0.025 eV (3%) on average, and by up to 0.08 eV (20%) for a charged dopant in GaAs. In 5, a longer line changed it by 0.016 eV (1%) on average. In 29 random cases, two searches from different seeds, one twice as wide and neither with exchanges of atoms, gave main values within 0.05 eV in 25. For a vacancy and an interstitial in SiC they differed by 0.6 and 0.7 eV (19 and 66%). In 6 cases the energy at some charge differed by over 0.1 eV, so the other charges and the levels are less sure. On 67 bindings in 14 semiconductors, r²SCAN in VASP differed by 0.024 eV (2%) on average, and at most by 0.18 eV (43%), for Cu in InP. That leaves out five in which VASP ended in another spin state, and those in which it gave no value. In 58 tests of r²SCAN, PBEsol and RPBE on small cells, these settings gave forces within 0.5% of those at 600 eV with the default cores.", "doubts": ["A charged defect's binding here includes the electrostatic potential of a charged line, which depends on the distance to the other core, and in a real crystal on its screening.", "Some of these results are doubtful; see the notes after them."], "charge": {"at_the_core": -1, "in_the_perfect_crystal": 1}, "binding_energy_eV": {"r²SCAN": 2.12, "HSE06": 1.51, "dielectric-dependent r²SCAN hybrid": 1.68}, "agreement": "All find attraction. They span 0.61 eV, or 34% of their mean size.", "by_charge": {"+1": {"r²SCAN at the core": "4 As at 2.47–2.53 Å, 0.0 μB, and metastable, as freeing carriers to a band gains 0.31 eV", "r²SCAN in the perfect crystal": "4 As at 2.43 Å, 0.0 μB"}, "0": {"r²SCAN at the core": "4 As at 2.48–2.53 Å, 1.0 μB, and metastable, as freeing carriers to a band gains 0.47 eV", "r²SCAN in the perfect crystal": "leaves electrons in a band"}, "−1": {"r²SCAN at the core": "4 As at 2.48–2.54 Å, 0.0 μB", "r²SCAN in the perfect crystal": "leaves electrons in a band"}, "−2": {"r²SCAN at the core": "4 As at 2.48–2.55 Å, 1.0 μB, but not stable while the clean core is neutral, so the core itself may hold these carriers", "r²SCAN in the perfect crystal": "not calculated"}, "−3": {"r²SCAN at the core": "4 As at 2.42–2.48 Å, 0.0 μB, but not stable while the clean core is neutral, so the core itself may hold these carriers", "r²SCAN in the perfect crystal": "not calculated"}}, "charge_levels": {"about": "Transitions between the charges that count, in eV above the perfect crystal's valence edge, so with no shallow, hydrogen-like ones. HSE06 has only the charges that r²SCAN makes stable, or nearly so, in or near its gap, at the core or in the crystal. The core's are given only within the window in which the clean core stays neutral, as judged by the clean array's bands and by opening a bond to trap two carriers. Here it's narrowed by a deeper trap, which separate runs found by relaxing a guest's charged form without the guest.", "r²SCAN": {"crystal's_gap": 1.4, "in_the_perfect_crystal": "none found", "window": [0.11, 0.23], "at_the_core": "none found", "binding_eV_with_the_Fermi_level_at_the_window's_ends": [1.92, 2.16]}, "HSE06": {"crystal's_gap": 1.84, "in_the_perfect_crystal": "none found", "window": [0.13, 0.6], "at_the_core": {"+1/−1": 0.2}, "binding_eV_with_the_Fermi_level_at_the_window's_ends": [1.35, 2.15]}}, "by_place": {"about": "r²SCAN's binding at each unlike place that it relaxed, with the charge +1 there and in the perfect crystal. It leaves out 2 where the defect didn't hold that charge or the other dislocation changed, which may be lower.", "columns": ["x from the core's middle (Å)", "y", "the clean site's volume (% over the crystal's)", "nearest atoms", "binding (eV)"], "rows": [[2.1, 2.6, 9.9, "4 As at 2.47–2.53 Å", 1.39], [-0.9, 2.7, 7.4, "4 As at 2.46–2.52 Å", 1.16], [-0.8, 2.7, 7.6, "4 As at 2.47–2.51 Å", 1.05], [9.1, 8.4, 0.3, "4 As at 2.43–2.44 Å", 0.07, "between the dislocations"], [-0.4, 0.1, 1.2, "4 As at 2.44–2.48 Å", -0.01]]}, "structures_in_r²SCAN": {"about": "Of the main states. Atoms are given in Å from the guest, with z along the line, and at the core y normal to {111}. The crystal's nearest neighbours are 2.07 Å apart. A Löwdin charge depends on its basis, and suits only a comparison of the two places.", "clean_core": {"period_ang": 6.77, "in_6.77_ang_of_line": {"rings_of_3_4_5_or_7_atoms": {"5": 4, "7": 8}, "atoms_without_their_four_usual_neighbours": {"As bonded to 1 As and 3 B": 4}}, "shortest_and_longest_bonds_ang": {"B–As": [2.02, 2.24], "As–As": [2.54, 2.55]}, "least_and_greatest_bond_angle_deg": [94, 134]}, "at_the_core": {"ang_from_the_core's_middle": 3.3, "side": "away from the extra half-plane (stretched)", "clean_site's_Voronoi_volume_percent_over_the_crystal's": 9.9, "clean_site's_neighbours": {"As": 4}, "electron's_potential_energy_at_the_clean_site_over_the_far_atoms'_eV": -0.93, "nearest_atoms": "4 As at 2.48–2.54 Å", "ang_off_its_site": 0.2, "host_atoms_that_moved_over_0.3_bonds": 4, "Lowdin_charge_e": 0.38, "moment_added_to_the_cell_muB": 0.0, "charge_correction_eV": 0.08, "atoms": ["Sn 0.00 0.00 0.00", "As 1.43 -0.56 -1.95", "As 1.42 -0.63 1.94", "As -2.45 -0.65 -0.05", "As 0.06 2.54 -0.02", "As 0.77 -3.31 0.07", "B 0.11 0.10 3.42", "B 0.23 0.24 -3.48", "B 1.66 -2.60 -1.69", "B -3.05 0.17 -1.81", "B -3.13 0.22 1.70", "B 1.70 -2.66 1.77", "B -0.96 3.05 1.70", "B -0.94 3.06 -1.76", "B 3.26 0.27 1.71", "B 2.10 3.07 -0.02", "B 3.28 0.30 -1.73"]}, "in_the_perfect_crystal": {"nearest_atoms": "4 As at 2.43 Å", "ang_off_its_site": 0.01, "host_atoms_that_moved_over_0.3_bonds": 0, "Lowdin_charge_e": 0.43, "moment_added_to_the_cell_muB": 0.0, "charge_correction_eV": 0.09, "atoms": ["Sn 0.00 0.00 0.00", "As 1.15 -0.82 1.98", "As 1.15 -0.82 -1.98", "As 0.00 2.43 0.00", "As -2.29 -0.82 0.00", "B 0.00 0.00 -3.46", "B 0.00 0.00 3.46", "B -3.01 0.00 -1.74", "B -3.01 0.00 1.74", "B -1.00 2.84 -1.74", "B -1.00 2.84 1.74", "B -2.00 -2.85 0.00", "B 2.02 2.84 0.00", "B 3.02 0.00 -1.74", "B 3.02 0.00 1.74", "B 1.01 -2.85 1.74", "B 1.01 -2.85 -1.74"]}}, "notes_on_the_results": {"doubts": ["With the guest replaced by B again, with or without one displaced atom put back on its site, the dislocation relaxed up to 0.07 eV below the clean cell in r²SCAN. In every method such a fall is taken off the binding of each state whose core has changed in that way, which for the main one is 0.07 eV in r²SCAN, 0.07 eV in HSE06 and 0.07 eV in the dielectric-dependent r²SCAN hybrid. A state that is only about halfway there is unsure by the whole fall, and a level includes any difference between its two charges' falls.", "Atoms over two bonds from the defect moved by up to 1.4 Å, so the core has shifted or been rebuilt, and the value holds for one defect in each 14 Å of line."]}, "run_times": ["r²SCAN relaxation of the host alone in the dipole's cell, with a search for lower electronic states, in our DFT code (576 atoms): 20 s on one H100.", "a search of a defect's sites and shapes, with the learned potential PET-MAD, 2 runs (576 atoms): 233 to 322 s each on 16 vCPUs (AMD EPYC 9755).", "r²SCAN relaxation of the defect in the dipole's cell, with a search for lower electronic states, in our DFT code, 37 runs (576 atoms): 21 to 62 s each on one H100.", "relaxations with a learned potential, and not DFT, 8 runs (576 atoms): 4 to 14 s each on one shared H100.", "r²SCAN relaxation of the host after the guest has left, in the dipole's cell, with a search for lower electronic states, in our DFT code, 5 runs (576 atoms): 23 to 31 s each on one H100.", "HSE06 single point of the defect in the dipole's cell, with a search for lower electronic states, in our DFT code, 4 runs (576 atoms): 35 to 40 s each on one H100.", "HSE06 single point of the host alone in the dipole's cell, with a search for lower electronic states, in our DFT code (576 atoms): 34 s on one H100.", "HSE06 single point of the host after the guest has left, in the dipole's cell, with a search for lower electronic states, in our DFT code (576 atoms): 36 s on one H100.", "r²SCAN relaxation of carriers that the clean core traps, in the dipole's cell, with a search for lower electronic states, in our DFT code, 2 runs (576 atoms): 22 s each on one H100.", "HSE06 single point of carriers that the clean core traps, in the dipole's cell, with a search for lower electronic states, in our DFT code (576 atoms): 34 s on one H100.", "dielectric-dependent r²SCAN hybrid single point of the defect in the dipole's cell, with a search for lower electronic states, in our DFT code (576 atoms): 48 s on one H100.", "dielectric-dependent r²SCAN hybrid single point of the host alone in the dipole's cell, with a search for lower electronic states, in our DFT code (576 atoms): 42 s on one H100.", "dielectric-dependent r²SCAN hybrid single point of the host after the guest has left, in the dipole's cell, with a search for lower electronic states, in our DFT code (576 atoms): 42 s on one H100.", "r²SCAN relaxation of the host alone in the perfect supercell, with a search for lower electronic states, in our DFT code (576 atoms): 20 s on one H100.", "r²SCAN relaxation of the defect in the perfect supercell, with a search for lower electronic states, in our DFT code, 3 runs (576 atoms): 20 to 58 s each on one H100.", "HSE06 single point of the defect in the perfect supercell, with a search for lower electronic states, in our DFT code (576 atoms): 34 s on one H100.", "HSE06 single point of the host alone in the perfect supercell, with a search for lower electronic states, in our DFT code (576 atoms): 38 s on one H100.", "dielectric-dependent r²SCAN hybrid single point of the defect in the perfect supercell, with a search for lower electronic states, in our DFT code (576 atoms): 53 s on one H100.", "dielectric-dependent r²SCAN hybrid single point of the host alone in the perfect supercell, with a search for lower electronic states, in our DFT code (576 atoms): 47 s on one H100."]}